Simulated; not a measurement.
{"formula": "RuP4", "space_group": "P-1", "property": "surface energy and band edges", "of": {"face": "(2 2 -1)", "termination": "2 P, with Ru3P8 at 0.19 Å beneath it as cut"}, "method": {"name": "r²SCAN on a slab, with HSE06 for the band edges that are marked so", "program": "dft", "known_error": "In our tests on ten faces, ionisation energies were on average 0.4 eV off in HSE06 and 0.8 in r²SCAN, and up to 1.1 and 1.7 too low (MgO), and seven faces' affinities 0.3 and 0.4 eV off on average, and up to 0.9 and 1.2; the surface energy is untested."}, "notes": ["The band edges are the crystal's own, and leave out the face's states in the gap.", "The cut breaks 9.2 Ru–P (2.34 to 2.42 Å) and 4.6 P–P (2.20 to 2.24 Å) bonds per nm², for the two new faces together.", "The slab is bare and stoichiometric. A learned potential (PET-OMat) chose its cut and starting positions, from which r²SCAN relaxed it, with its middle held. A reconstruction may have been missed.", "The remaining notes are on the crystal's structure and ground state.", "The gap in r²SCAN is typically 20 to 30% too narrow, by our tests."], "structure": {"cell": {"a": 4.732, "b": 7.17, "c": 7.548, "alpha": 111.1, "beta": 90.37, "gamma": 100.52}, "sites": [["Ru", "1a", 0, 0, 0], ["Ru", "2i", 0.0587, 0.6265, 0.3291], ["P", "2i", 0.1787, 0.1616, 0.7849], ["P", "2i", 0.2059, 0.7042, 0.8759], ["P", "2i", 0.273, 0.4272, 0.4508], ["P", "2i", 0.3409, 0.914, 0.5625], ["P", "2i", 0.3912, 0.1691, 0.2316], ["P", "2i", 0.4016, 0.6317, 0.0993]], "relaxed_in": "r²SCAN", "starting_structure": "a measured one from the Crystallography Open Database", "slab": {"atoms": 135, "thickness_A": 16.2, "surface_cell": {"a": 9.28, "b": 14.19, "gamma": 81.7}}}, "values": {"surface_energy_J_per_m2": 1.61, "ionisation_energy_eV": 5.36, "electron_affinity_eV": 4.05, "ionisation_energy_hse06_eV": 5.65, "electron_affinity_hse06_eV": 3.73, "gap_at_face_eV": 0.4, "filled_surface_states_above_valence_top_eV": 0.21, "empty_surface_states_below_conduction_bottom_eV": 0.7, "tensile_surface_stress_averaged_over_directions_N_per_m": 0.7, "outer_atoms_move_out_from_slab_middle_A": {"P": 0.02}}, "ground_state": {"method": "r²SCAN", "program": "dft", "energy_above_hull_meV_per_atom": 0, "magnetic_order": "none"}, "notes_on_the_results": {"notes": ["The band edges in HSE06 rest on its gap for the crystal, of 1.92 eV. In our tests on eight semiconductors of Ru or Ir, HSE06's gaps were 0.3 eV wider than measured on average, and r²SCAN's were the nearer in six."]}, "run_times": {"this_property": ["The learned potential PET-OMat, first guess at the structure, which DFT may not use (15 atoms): 8 s on 4 vCPUs (AMD EPYC).", "The learned potential PET-OMat, screening and relaxations of candidate slabs, 3 runs (at most 128 atoms): from 89 s (1 face) to 10 min (18 faces) on 16 vCPUs (AMD EPYC), summing to 14 min.", "r²SCAN relaxation in a fixed cell, 8 runs (cell with vacuum): from 26 s (60 atoms, 4 k-points, 7 steps) to 1.9 min (90 atoms, 20 k-points, 7 steps) on 16 vCPUs (AMD EPYC), summing to 10 min.", "r²SCAN single point, 12 runs: from 14 s (60 atoms, 9 k-points, cell with vacuum) to 2.7 min (90 atoms, 42 k-points, cell with vacuum) on 16 vCPUs, summing to 13 min.", "HSE06 single point with band energies (15 atoms, 72 k-points, bands at 8 k-points): 39 s on 16 vCPUs (AMD EPYC).", "r²SCAN single point with band energies, 2 runs (15 atoms, bands at 1 k-point): 10 s (40 k-points) and 15 s (72 k-points) on 4 vCPUs (AMD EPYC).", "r²SCAN single point with band energies (135 atoms, 8 k-points, bands at 14 k-points, cell with vacuum): 3.5 min on 16 vCPUs (AMD EPYC).", "HSE06 single point, 2 runs (60 atoms, 9 k-points, cell with vacuum): 2.9 to 3.4 h each on 16 vCPUs (AMD EPYC).", "HSE06 single point (90 atoms, 4 k-points, cell with vacuum): 2.2 h on 32 vCPUs (AMD EPYC).", "Together these used 183 vCPU-hours.", "These runs were for 3 cuts of its faces together."]}}